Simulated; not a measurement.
{"step": "chain-C6* → 2 CCC*", "abbreviations": {"chain-C6": "a chain of bare carbon atoms, C6"}, "face": "Rh(211)", "about": "Part of a survey of atoms and small clusters of C, B, Si and P, some with N or O, which a precursor or co-reactant might leave in the thermal atomic layer deposition of Rh on itself. The slab was cut from the crystal at rev-vdW-DF2's lattice (a = 3.811 Å), and is 8.4 Å thick, with its lowest 50% of atoms held. It has (111) terraces three atoms wide, between (100) steps. In rev-vdW-DF2's tests of this slab with Cl, CO and an adatom, a finer k-mesh than the energies' moved an energy of adsorption by up to 0.02 eV (1.3%), a wider cell (where the site was the same) by 0.006 eV (0.4%), and more held layers by 0.03 eV (1.7%), where the percentages are of those energies' mean size. The clean slab has no moment in rev-vdW-DF2, but r²SCAN+rVV10 has a magnetic state that is 2 meV an atom lower, which isn't used.", "method": "Plane-wave PAW DFT in our DFT code. rev-vdW-DF2 made the structures and vibrations, from starts that learned potentials proposed, and r²SCAN+rVV10, optB88-vdW and RPBE are single points on those structures. optB88-vdW is close kin to rev-vdW-DF2, so their agreement shows little, and RPBE has no dispersion, so it binds large fragments too weakly. A star marks what is adsorbed. Each fragment is alone in its cell on a clean face, where a film that grows is crowded and rough. Energies are electronic, with no zero-point energy unless they say so. The slab is Rh72, with its lowest 36 atoms held, in a cell of 1.07 nm² by 22.5 Å, with a dipole correction. Its k-mesh is 2×2 shifted for structures and 3×3 for energies, which are extrapolated from a Gaussian smearing of 0.2 eV. Each energy had a search for lower electronic states. rev-vdW-DF2's also tested for a magnet, and the other methods have spin only where it found one. Wavenumbers are with the slab held still, so by the reduced mass the stretch of a bond to one of its atoms is too low, by up to about half where that atom is much the lighter. Reactants and products are each at their lowest found, and apart, from runs that aren't among those timed here. Atoms count as bonded within 1.22 times the sum of their covalent radii plus 0.1 Å, and hollows of different stacking aren't told apart.", "search": "The learned potential PET-MAD began 18 scans and 40 guesses with the bonds half made, and refined the lowest, which it also tried at 24 other places. Another learned potential climbed from 32 copies of the lowest tops. DFT tried 3 of the lowest paths, and a lower one may exist. Moves between sites and conformers are taken to be faster than the step. One calculator jumped between all these structures, which is the likely cause of any warning on its trajectory's energy.", "known_errors": ["Against 15 barriers of small molecules on Ru, Rh, Ir and NiAl, derived from measurements (three are those of functionals that match molecular beams, one of them RPBE), the mean absolute error was 0.41 eV (46% of the mean size) in rev-vdW-DF2, 0.50 (55%) in r²SCAN+rVV10, 0.35 (39%) in optB88-vdW and 0.16 (18%) in RPBE. On average rev-vdW-DF2 put the 7 from the gas 0.56 eV (77%) too low, the 5 splittings on the surface 0.29 eV (31%) too low and the 3 recombinations 0.28 eV (22%) too high. In rev-vdW-DF2, 29 differences between them of over 0.2 eV (0.87 on average) were 58% off, and 86% had the right sign. So rev-vdW-DF2 missed our pass mark (0.2 eV and 25%, with differences under 50% off and 85% right in sign). RPBE met it. Trends between faces are barely tested. No measured case had a halogen, a precursor or a large ligand, or was on Mo or a silicide.", "No measured case had B, Si, P, a bare cluster or a C–C scission, and the error in an energy of formation grows with each atom.", "A random 162 steps were searched again on PET-MAD alone, about three times as hard and from another seed. In rev-vdW-DF2 its top was over 0.1 eV lower (about 14% of a typical barrier) in 24, and that much higher in 11. Only 10 of the lower ones were converged saddles that lead to the products, and those were at most 0.5 eV lower.", "As a test of the program alone, VASP made r²SCAN+rVV10 single points on the same structures for 1099 steps of smaller fragments without spin. Its barriers differed from our DFT code's by a mean 0.004 eV (0.6% of their mean size), and by at most 0.03."], "outcome": "The top is a saddle that was converged on DFT's forces, with a negative curvature along its mode. DFT relaxations from its two sides gave the structures before and after it. Those could stop at 0.05 eV/Å, so either may be a shelf and no true minimum.", "top_above_the_reactants_eV": {"rev-vdW-DF2": 1.39, "r²SCAN+rVV10": 1.37, "optB88-vdW": 1.37, "RPBE": 1.41, "range": "0.04 eV, 3% of their mean size (0.02 eV without RPBE)"}, "reaction_energy_eV": {"rev-vdW-DF2": -0.05, "r²SCAN+rVV10": -0.15, "optB88-vdW": -0.09, "RPBE": -0.13, "range": "0.10 eV, 95% of their mean size (0.10 eV without RPBE)", "signs": "agree"}, "rates": {"about": "By transition-state theory, at kT/h over the highest in free energy of the top and the two sides, with no tunnelling, diffusion or count of equivalent paths. Where two fragments meet, a constant is per site, and is to be multiplied by both coverages. The adsorbate's atoms vibrate harmonically on a rigid slab, with imaginary modes and those under 50 cm⁻¹ raised to that, which understates the entropy of what is loosely bound.", "°C": [200, 300, 400], "forward": {"rev-vdW-DF2_zero_point_change_to_the_top_eV": -0.06, "rev-vdW-DF2_prefactor_over_the_top_at_300_°C_per_s": "2.0e+13", "log10_rate_constant_per_s": {"rev-vdW-DF2": [-0.9, 1.7, 3.4], "r²SCAN+rVV10": [-0.7, 1.8, 3.6], "optB88-vdW": [-0.8, 1.8, 3.6], "RPBE": [-1.1, 1.5, 3.3], "range": [0.4, 0.3, 0.3], "range_without_RPBE": [0.2, 0.1, 0.2]}}, "backward": {"rev-vdW-DF2_zero_point_change_to_the_top_eV": -0.03, "rev-vdW-DF2_prefactor_over_the_top_at_300_°C_per_s": "1.2e+13", "log10_rate_constant_per_s": {"rev-vdW-DF2": [-2.0, 0.6, 2.5], "r²SCAN+rVV10": [-2.9, -0.1, 1.9], "optB88-vdW": [-2.3, 0.5, 2.4], "RPBE": [-3.1, -0.2, 1.8], "range": [1.1, 0.8, 0.7], "range_without_RPBE": [0.9, 0.7, 0.6]}}}, "in_rev-vdW-DF2": {"apart": {"chain-C6*": "C to 4 Rh (×2); C to 2 Rh (×4)", "CCC*": "C to 3 Rh (×2); C to 2 Rh"}, "along_the_path": {"before": {"eV_against_the_top_on_the_structures_mesh": -1.24, "parting_C3–C4_Å": 1.45, "bonded": "C to 4 Rh; C to 2 Rh (×4); C to 3 Rh"}, "top": {"eV_against_the_top_on_the_structures_mesh": 0.0, "parting_C3–C4_Å": 2.23, "bonded": "C to 4 Rh; C to 2 Rh (×3); C to 3 Rh (×2)"}, "after": {"eV_against_the_top_on_the_structures_mesh": -0.39, "parting_C3–C4_Å": 3.02, "bonded": "C to 3 Rh (×3); C to 2 Rh (×3)"}}, "at_the_top": {"bonds_to_the_slab_Å": {"C1–Rh(s)": [1.98, 2.1, 2.23, 2.37], "C2–Rh(s)": [2.02, 2.22], "C3–Rh(s)": [1.91, 2.18, 2.43], "C4–Rh(s)": [2.08, 2.1], "C5–Rh(s)": [2.05, 2.17], "C6–Rh(s)": [1.98, 2.04, 2.09]}, "own_bonds_Å": {"C1–C2": 1.41, "C2–C3": 1.39, "C4–C5": 1.37, "C5–C6": 1.4}, "bader_charge_e": -1.48, "bader_charges_e": {"C1": -0.33, "C2": -0.18, "C3": -0.23, "C4": -0.22, "C5": -0.26, "C6": -0.27}, "work_function_eV": {"clean": 5.15, "with_it": 5.31}, "d_band_centre_of_the_bonded_atoms_when_clean_eV": -1.79, "largest_move_of_a_slab_atom_Å": 0.23, "wavenumbers_cm-1": "425i 180 224 265 307 353 360 407 414 419 472 494 515 575 979 1055 1313 1393", "structure_Å": "C1 0.00 0.00 0.31; C2 0.43 1.33 0.50; C3 -0.33 2.50 0.47; C4 -2.43 1.81 0.74; C5 -3.23 2.92 0.65; C6 -3.47 4.22 0.15; Rh(s) -0.66 1.46 -1.42; Rh(s) 1.40 -0.31 -1.38; Rh(s) -0.02 -1.97 0.07; Rh(s) -2.09 -0.16 0.18; Rh(s) 1.83 2.26 -0.62; Rh(s) -0.29 4.09 -0.59; Rh(s) -4.35 1.30 0.08; Rh(s) -2.73 3.12 -1.46; Rh(s) -4.85 4.83 -1.22; Rh(s) -2.42 5.73 -0.57"}}, "run_times": ["a search for a fragment's poses with the learned potential PET-MAD (78 atoms): 722 s on 16 vCPUs (Intel Xeon).", "a search for a step's saddles with the learned potential PET-MAD (78 atoms): 465 s on 16 vCPUs (Intel Xeon).", "rev-vdW-DF2 search for a saddle and its ends in our DFT code, with the learned potential PET-MAD choosing the steps, 2 runs (78 atoms): 410 to 488 s each on 16 vCPUs (AMD EPYC).", "rev-vdW-DF2 relaxation of a slab in our DFT code (72 atoms): 34 s on 16 vCPUs (AMD EPYC).", "rev-vdW-DF2 single point on a slab in our DFT code, with a search for lower electronic states, 3 runs (72 to 78 atoms): 15 to 561 s each on 16 vCPUs (AMD EPYC, Intel Xeon).", "r²SCAN+rVV10 single point on a slab in our DFT code, with a search for lower electronic states, 2 runs (72 to 78 atoms): 139 to 216 s each on 16 vCPUs (AMD EPYC, Intel Xeon).", "optB88-vdW single point on a slab in our DFT code, with a search for lower electronic states, 2 runs (72 to 78 atoms): 33 to 68 s each on 16 vCPUs (AMD EPYC, Intel Xeon).", "RPBE single point on a slab in our DFT code, with a search for lower electronic states, 2 runs (72 to 78 atoms): 38 to 63 s each on 16 vCPUs (AMD EPYC).", "searches for saddles and their ends with a learned potential, and not DFT (78 atoms): 8 s on one shared H100.", "rev-vdW-DF2 force constants of an adsorbate by finite differences in our DFT code (78 atoms): 1,079 s on 16 vCPUs (AMD EPYC)."]}